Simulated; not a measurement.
{"material": "amorphous Ho₀.₉Si₀.₁O₁.₅₅ on GaN", "family": "amorphous insulators on GaN and silicon carbide", "design": {"channel": "GaN", "host": "Ho", "guest": "Si", "share": 0.1, "nitrogen": 0}, "what": "one cell of amorphous Ho₀.₉Si₀.₁O₁.₅₅", "formula": "Ho36O62Si4", "method": "Quenched from the melt with the learned potential PET-MAD, which also gave the vibrations, and relaxed with its cell in r²SCAN (our DFT code). The gap with vibrations is from one snapshot, so its difference from the gap at rest is noisy. A gap is at Γ. It passes over one filled level for every 20 anions, and up to as many empty ones that are spread over fewer than ten atoms. The optical permittivity is from r²SCAN in VASP.", "check_against_measurements": {"summary": "Barriers for holes were compared with 18 photoemission values from three groups, mostly of simple oxides on GaN. A change of insulator within one group's values was 0.63 eV off, against 1.03 eV for predicting no change, but among the metal oxides alone it was hardly better than predicting no change. Barriers for electrons failed the same check (1.6 eV off, no better than no change), and oxynitrides, the interface's own dipole and the other properties are unchecked.", "properties": {"barrier for holes": {"bar": "missed, with an error in a change of 0.63 eV, where 0.5 was allowed and predicting no change gives 1.03", "least_change_taken_as_resolved": "0.65 eV"}}, "failed": {"barrier for electrons": "an error in a change of 1.63 eV, against a bar of 0.50 and 1.60 for predicting no change"}}, "known_limit": "Against 12 measured cases on GaN and SiC, ten of this method's conduction edges were within about 0.8 eV, as often high as low. MgO's was about 3 eV too low, and that of an oxide of Al and Ti 1.5 eV too high. So a change in the barrier for electrons between insulators was no better than predicting none. Where our DFT code holds a lanthanide's 4f shell in the core, it uses pslibrary's PAW files with an added f projector. That projector was set by agreement with VASP, so a repeat in VASP isn't wholly independent.", "caveats": ["The learned potential treated Ho as Y. DFT has Ho with its 4f shell in the core, so the edges leave out any 4f levels.", "By our own rule, a cell is partly crystallised if its cations' strongest Bragg peak is over half a perfect crystal's. Glassy ones have 0.15 to 0.4 of it, and some lie between.", "The hybrid's gaps of these glasses can miss those of real films by about 2 eV either way. Silica's is 9.9 eV against a measured 8.9 (Afanas'ev and Stesmans, 2000), and MgO's barriers on GaN are 2.3 eV for holes and 0.1 for electrons, against a measured 1.2 and 2.8 (Supardan and colleagues, 2019)."], "quench_ps": 13.8, "partly_crystallised": false, "density_g_cm3": 8.267, "optical_permittivity_zz": 3.73, "gap_ev": {"r2scan": 4.343, "hse06": 5.333, "dielectric_dependent_pbe0": 6.235, "dielectric_dependent_pbe0_with_vibrations": 6.063}, "cations": {"Ho": {"anions_around": 6.639, "median_bond_angstrom": 2.282}, "Si": {"anions_around": 4.0, "median_bond_angstrom": 1.629}}, "largest_force_left_ev_angstrom": 0.052, "structure_from_learned_potential": {"lattice_angstrom": [[11.372, 0.0, 0.0], [0.0, 11.372, 0.0], [0.0, 0.0, 11.372]], "sites_fractional": [["Ho", 0.547, 0.2675, 0.1626], ["Ho", 0.9071, 0.604, 0.9306], ["O", 0.6094, 0.2206, 0.3511], ["Ho", 0.8925, 0.1143, 0.7953], ["Ho", 0.0273, 0.1687, 0.308], ["O", 0.5151, 0.4162, 0.7219], ["O", 0.9805, 0.9795, 0.8872], ["Ho", 0.1269, 0.6732, 0.422], ["O", 0.9961, 0.7902, 0.3556], ["O", 0.978, 0.2144, 0.974], ["Ho", 0.1972, 0.5999, 0.7274], ["O", 0.4172, 0.5507, 0.9443], ["O", 0.3025, 0.8018, 0.4372], ["Ho", 0.5646, 0.5148, 0.3231], ["Ho", 0.2757, 0.4155, 0.3979], ["Ho", 0.0251, 0.4107, 0.5886], ["Ho", 0.7048, 0.3693, 0.7494], ["Si", 0.5185, 0.1098, 0.3791], ["O", 0.4276, 0.1329, 0.0408], ["O", 0.3747, 0.6916, 0.7143], ["Ho", 0.632, 0.773, 0.1238], ["O", 0.8183, 0.6651, 0.1025], ["O", 0.4616, 0.1753, 0.7726], ["O", 0.0933, 0.0392, 0.4323], ["O", 0.2347, 0.9517, 0.9892], ["Si", 0.0992, 0.4491, 0.1609], ["O", 0.4268, 0.1195, 0.2694], ["O", 0.1366, 0.7588, 0.6125], ["Ho", 0.0542, 0.0457, 0.0436], ["O", 0.9681, 0.0062, 0.6498], ["Ho", 0.3807, 0.9691, 0.147], ["Ho", 0.3973, 0.3659, 0.8684], ["O", 0.7444, 0.8754, 0.2362], ["Ho", 0.3284, 0.8592, 0.6226], ["Ho", 0.5757, 0.0403, 0.6591], ["O", 0.841, 0.0822, 0.4211], ["O", 0.067, 0.8101, 0.0612], ["O", 0.1332, 0.3377, 0.2482], ["O", 0.0297, 0.2499, 0.7224], ["Ho", 0.3341, 0.5695, 0.1233], ["Ho", 0.6111, 0.522, 0.0004], ["O", 0.5235, 0.9081, 0.0341], ["O", 0.2451, 0.2313, 0.9289], ["O", 0.8593, 0.2619, 0.2455], ["Ho", 0.0979, 0.3457, 0.8744], ["O", 0.4543, 0.4396, 0.4767], ["O", 0.3952, 0.3881, 0.2175], ["O", 0.554, 0.338, 0.9791], ["O", 0.4655, 0.8203, 0.2672], ["O", 0.1881, 0.5244, 0.5357], ["Ho", 0.8178, 0.2981, 0.045], ["O", 0.1946, 0.4322, 0.0518], ["Ho", 0.9217, 0.8132, 0.1897], ["Ho", 0.759, 0.0685, 0.2524], ["O", 0.3384, 0.6131, 0.3174], ["O", 0.7467, 0.2201, 0.8681], ["Ho", 0.7859, 0.2693, 0.4668], ["O", 0.6231, 0.7117, 0.9168], ["O", 0.6707, 0.6087, 0.6666], ["Ho", 0.9402, 0.9326, 0.477], ["O", 0.8002, 0.7961, 0.5473], ["O", 0.9389, 0.0135, 0.1892], ["O", 0.0344, 0.5192, 0.8057], ["O", 0.563, 0.8621, 0.5965], ["O", 0.8889, 0.7435, 0.8031], ["O", 0.9977, 0.2683, 0.4749], ["O", 0.1355, 0.5669, 0.2306], ["Ho", 0.599, 0.0955, 0.9342], ["Ho", 0.4484, 0.2821, 0.5917], ["Ho", 0.3167, 0.0679, 0.8481], ["Si", 0.401, 0.734, 0.3617], ["O", 0.3055, 0.7558, 0.0609], ["O", 0.7806, 0.4631, 0.9152], ["O", 0.5084, 0.6793, 0.4431], ["O", 0.1817, 0.1024, 0.1784], ["O", 0.5276, 0.6125, 0.1524], ["O", 0.2192, 0.0028, 0.6966], ["O", 0.6578, 0.2249, 0.6125], ["O", 0.9648, 0.5431, 0.4358], ["O", 0.2488, 0.4188, 0.7636], ["Ho", 0.1265, 0.1384, 0.5841], ["Ho", 0.8372, 0.5069, 0.2565], ["Ho", 0.4946, 0.5788, 0.6175], ["Ho", 0.7151, 0.7905, 0.7379], ["O", 0.4364, 0.9272, 0.7887], ["O", 0.7198, 0.6504, 0.3387], ["O", 0.9681, 0.454, 0.1022], ["O", 0.681, 0.4251, 0.1653], ["O", 0.6048, 0.9992, 0.3696], ["O", 0.7237, 0.442, 0.4082], ["Ho", 0.8001, 0.5901, 0.5198], ["Ho", 0.038, 0.8591, 0.7539], ["O", 0.7039, 0.9892, 0.7934], ["O", 0.8366, 0.4133, 0.6183], ["Ho", 0.6502, 0.8211, 0.4227], ["Si", 0.1911, 0.8125, 0.9954], ["Ho", 0.2751, 0.2479, 0.1218], ["Ho", 0.4404, 0.7617, 0.896], ["O", 0.2641, 0.2735, 0.5228], ["O", 0.1833, 0.7578, 0.864], ["O", 0.4576, 0.1056, 0.508], ["O", 0.6866, 0.1503, 0.0932]]}, "structure_after_r2scan": {"lattice_angstrom": [[11.512, -0.382, 0.254], [-0.382, 11.041, 0.222], [0.254, 0.222, 11.151]], "sites_fractional": [["Ho", 0.5368, 0.2661, 0.1754], ["Ho", 0.9312, 0.605, 0.9406], ["O", 0.5527, 0.2376, 0.3874], ["Ho", 0.8829, 0.1116, 0.8008], ["Ho", 0.0254, 0.1505, 0.316], ["O", 0.5144, 0.4204, 0.71], ["O", 0.9658, 0.9772, 0.9028], ["Ho", 0.1289, 0.6685, 0.4007], ["O", 0.0025, 0.7873, 0.3347], ["O", 0.9625, 0.2232, 0.9732], ["Ho", 0.198, 0.6037, 0.7101], ["O", 0.4337, 0.5546, 0.9453], ["O", 0.3056, 0.8064, 0.4271], ["Ho", 0.5805, 0.5276, 0.3268], ["Ho", 0.2888, 0.4197, 0.4057], ["Ho", 0.0174, 0.4077, 0.5905], ["Ho", 0.6983, 0.384, 0.757], ["Si", 0.5037, 0.0933, 0.3939], ["O", 0.4152, 0.1553, 0.0467], ["O", 0.3737, 0.6992, 0.6938], ["Ho", 0.5977, 0.8107, 0.105], ["O", 0.8226, 0.6456, 0.106], ["O", 0.4653, 0.1817, 0.7829], ["O", 0.1133, 0.0411, 0.4389], ["O", 0.2108, 0.9412, 0.9897], ["Si", 0.1021, 0.4449, 0.1608], ["O", 0.4314, 0.0897, 0.2739], ["O", 0.1221, 0.7773, 0.5981], ["Ho", 0.0606, 0.0709, 0.0292], ["O", 0.9665, 0.0041, 0.6583], ["Ho", 0.3502, 0.974, 0.1449], ["Ho", 0.4062, 0.373, 0.8651], ["O", 0.7322, 0.8742, 0.217], ["Ho", 0.3082, 0.8825, 0.6057], ["Ho", 0.5774, 0.0202, 0.661], ["O", 0.8551, 0.0344, 0.4139], ["O", 0.0541, 0.7533, 0.0449], ["O", 0.1244, 0.3254, 0.2465], ["O", 0.0322, 0.252, 0.7256], ["Ho", 0.3447, 0.5677, 0.1253], ["Ho", 0.6262, 0.5387, 0.0072], ["O", 0.4869, 0.9317, 0.0033], ["O", 0.2164, 0.208, 0.9363], ["O", 0.8456, 0.2604, 0.2656], ["Ho", 0.1008, 0.3502, 0.8741], ["O", 0.4589, 0.4613, 0.4794], ["O", 0.3878, 0.3848, 0.2179], ["O", 0.5661, 0.3461, 0.9726], ["O", 0.4502, 0.8339, 0.2386], ["O", 0.1817, 0.5243, 0.5293], ["Ho", 0.8075, 0.3063, 0.0387], ["O", 0.1984, 0.4333, 0.0472], ["Ho", 0.9102, 0.8108, 0.1781], ["Ho", 0.7688, 0.0675, 0.2468], ["O", 0.3444, 0.6144, 0.3195], ["O", 0.7484, 0.2292, 0.8687], ["Ho", 0.7885, 0.2629, 0.4723], ["O", 0.6163, 0.7337, 0.9178], ["O", 0.6834, 0.5958, 0.6837], ["Ho", 0.9721, 0.9067, 0.4888], ["O", 0.8217, 0.7836, 0.5546], ["O", 0.9405, 0.0184, 0.1771], ["O", 0.0349, 0.515, 0.7919], ["O", 0.6002, 0.8347, 0.6129], ["O", 0.8982, 0.7411, 0.8124], ["O", 0.9928, 0.2553, 0.4817], ["O", 0.1494, 0.5614, 0.2306], ["Ho", 0.5881, 0.1199, 0.9322], ["Ho", 0.4713, 0.2802, 0.5777], ["Ho", 0.3181, 0.0638, 0.8512], ["Si", 0.4069, 0.7442, 0.3526], ["O", 0.2982, 0.7458, 0.0499], ["O", 0.7862, 0.4719, 0.9176], ["O", 0.5207, 0.7067, 0.4254], ["O", 0.1841, 0.0886, 0.1825], ["O", 0.5357, 0.6256, 0.1568], ["O", 0.2069, 0.0099, 0.7099], ["O", 0.6537, 0.2126, 0.6145], ["O", 0.9669, 0.5366, 0.4282], ["O", 0.2571, 0.4335, 0.7766], ["Ho", 0.128, 0.1456, 0.5922], ["Ho", 0.8416, 0.5, 0.2592], ["Ho", 0.5102, 0.6027, 0.6138], ["Ho", 0.7329, 0.7877, 0.7478], ["O", 0.4212, 0.9293, 0.7609], ["O", 0.7387, 0.6534, 0.3553], ["O", 0.9741, 0.4518, 0.1052], ["O", 0.6746, 0.4257, 0.1745], ["O", 0.6175, 0.0145, 0.391], ["O", 0.7235, 0.4346, 0.4173], ["Ho", 0.8103, 0.5851, 0.5255], ["Ho", 0.0446, 0.8693, 0.7678], ["O", 0.7004, 0.9931, 0.8006], ["O", 0.8344, 0.4006, 0.6196], ["Ho", 0.6874, 0.8311, 0.4294], ["Si", 0.1827, 0.7928, 0.9889], ["Ho", 0.2675, 0.2525, 0.1211], ["Ho", 0.4327, 0.7631, 0.8766], ["O", 0.2827, 0.2699, 0.5313], ["O", 0.1911, 0.7546, 0.8493], ["O", 0.4345, 0.0588, 0.5242], ["O", 0.6725, 0.153, 0.1026]]}, "run_times": ["r²SCAN and HSE06 on the channel's crystal in our DFT code (4 atoms): 11 s on 16 vCPUs (Intel Xeon).", "melt, quench and vibrations of the glass with PET-MAD, 6 runs (102 atoms): 1,659 to 2,259 s each on 4 vCPUs (AMD EPYC).", "r²SCAN relaxation of the glass in our DFT code, 6 runs (102 atoms): 188 to 782 s each on 16 vCPUs (AMD EPYC, Intel Xeon).", "levels of the glass in our DFT code, once with HSE06 and twice with dielectric-dependent PBE0, 6 runs (102 atoms): 270 to 829 s each on 16 vCPUs (AMD EPYC, Intel Xeon).", "melt and quench of the insulator on the channel with PET-MAD, 10 runs (279 atoms): 706 to 2,506 s each on 16 vCPUs (AMD EPYC, Intel Xeon).", "r²SCAN relaxation of the stack in our DFT code, 10 runs (369 atoms): 533 to 1,353 s each on 16 vCPUs (AMD EPYC, Intel Xeon)."]}